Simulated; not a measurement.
{"material": "amorphous SiO₂/largely crystalline HfO₂ with an oxide layer of 50% Na and 50% Zr", "family": "dipole layers between amorphous silica and largely crystalline hafnia", "design": {"dopant": "Zr", "codopant": "Na", "share": 50}, "added_cations_1e14_per_cm2": {"Na": 3.63, "Zr": 3.63}, "method": "Learned potentials made this structure. NEP89 quenched the two films, and PET-MAD relaxed them, and then, with every mass set to 25 u, melted the middle of the stack at 5000 K, held it at 3200 K for 4.5 ps, cooled it to 1400 K in 9 ps and then to 100 K, and relaxed it. r²SCAN at 500 eV (PAW, Γ point, dipole correction) then relaxed it for up to 12 steps, towards 0.12 eV/Å. Atoms tagged 0 stayed where the potentials put them, and those tagged 2 moved as one body. The undoped stacks' and crystalline oxides' values were calculated beforehand in the DFT code, with the same PAW files. A threshold shift is the vacuum step of a blank, which is the same stack with a layer of HfO₂, less this stack's.", "check_against_measurements": "This method missed its check: for six elements, differences between mean shifts were 0.32 V off, where 0.25 was allowed and predicting no change gives 0.44. That supports a large change's direction, and not its size. The other quantities are unchecked. No measured shift was compared for Na. No measured shift was compared for Zr.", "limits": "There is no silicon channel, gate metal or fixed charge, and the layer was put at the interface by hand. The potentials have no explicit long-range electrostatics. PET-MAD's energies favour large dipoles more than r²SCAN's do, so it probably exaggerates differences between layers. The slab's free faces can set its gap. The melt's height is fixed by an assumed volume for each oxide, which the added thickness mostly repeats.", "note": "This is one small glass. Its step scatters from glass to glass by 0.6 to 1.2 V, depending on the layer, so only the mean of many is a prediction. A state's shares are as the DFT code divides it among the atoms, and another division would give other shares.", "zero_of_the_shifts": "The blank only adds HfO₂ to HfO₂, which should shift nothing, yet its vacuum step lies 0.26 ± 0.05 V from that of the stack with no layer, for an unknown cause. So the zero of these shifts is unsure by about that much, and those from the blank were mostly more negative than the measured ones.", "threshold_shift_of_all_cells_V": {"mean": -0.966, "standard_error": 0.083, "cells": 127, "mean_from_the_stack_with_no_layer": -0.701}, "r2SCAN": {"vacuum_step_hafnia_less_silica_eV": -0.484, "slab_gap_eV": 3.429, "highest_filled_state_shares": {"O": 0.94, "Si": 0.0, "Hf": 0.06, "Zr": 0.0, "Na": 0.0}, "lowest_empty_state_shares": {"O": 0.42, "Si": 0.0, "Hf": 0.53, "Zr": 0.04, "Na": 0.02}, "threshold_shift_V": -0.312, "largest_force_left_eV_per_angstrom": 0.47, "dopants": {"Na": {"effective_coordination_number": 4.12, "oxygen_bond_angstrom": 2.378, "share_of_its_oxygens_on_Si": 0.65, "share_of_its_oxygens_on_Hf": 0.47}, "Zr": {"effective_coordination_number": 5.26, "oxygen_bond_angstrom": 2.07, "share_of_its_oxygens_on_Si": 0.53, "share_of_its_oxygens_on_Hf": 0.53}}, "Si_O_Si_bridges": 41, "oxygens_on_one_Si": 14, "O_O_bonds": 0}, "structure_from_the_learned_potentials": {"cell_angstrom": [10.5, 10.5, 28.0], "elements": "O Si O O Si O O O Si O O O Si Si O O Si O O Si Si Si O O O O O O O Si Si O O Si O Si Si O Si O O O O O O O Si O O Si O Si O Si O Si O O O Si O O O Si O O Si Si O O O O O O Hf O O Hf O Hf O Hf O O Hf O O O O O O Hf O O Hf Hf O O Hf O Hf O O O O O O Hf Hf Hf O Hf O Hf Hf O Hf O O O O Hf O O O Hf Hf O O Hf O O O Hf O O Hf O O O Hf O O O Zr Zr O Na Zr O Na O Na O O O O O Na Zr O O", "tags": "111010011110011110000000011011011100110100001000111110100110100100001011222122221211212122112121111122112111112221121122112212211222121112221221111111111111111111", "positions_angstrom": [[0.932, 5.946, 12.849], [0.217, 9.802, 11.28], [5.994, 6.168, 8.92], [5.727, 4.44, 7.108], [4.495, 7.902, 11.594], [9.86, 3.636, 5.708], [4.069, 10.345, 7.447], [7.567, 8.12, 10.296], [9.58, 0.905, 13.692], [6.882, 3.845, 9.494], [9.372, 6.456, 11.618], [3.89, 1.062, 5.104], [5.192, 7.603, 5.892], [6.859, 1.681, 12.886], [1.082, 4.435, 9.647], [3.212, 5.762, 8.89], [1.591, 5.865, 9.051], [2.062, 2.992, 5.457], [9.553, 6.292, 5.866], [6.739, 4.906, 8.266], [4.602, 10.347, 5.902], [10.162, 10.208, 6.334], [0.714, 2.523, 7.645], [4.682, 3.587, 5.02], [3.867, 2.398, 7.363], [6.749, 7.859, 14.564], [1.744, 9.964, 10.768], [0.279, 1.008, 5.537], [8.686, 1.961, 9.007], [8.518, 8.694, 9.216], [3.622, 2.554, 5.743], [0.336, 8.487, 12.244], [6.61, 0.19, 13.382], [6.298, 6.544, 13.759], [6.201, 0.14, 6.069], [4.479, 6.776, 8.736], [0.404, 6.989, 11.663], [0.617, 1.862, 10.042], [4.22, 1.172, 8.389], [3.535, 0.973, 9.838], [7.399, 4.626, 5.132], [4.439, 8.884, 5.194], [8.222, 4.952, 7.579], [5.248, 6.187, 5.098], [5.849, 1.506, 8.832], [1.017, 6.368, 7.574], [5.783, 4.693, 5.516], [9.318, 7.638, 8.202], [1.182, 6.923, 10.24], [0.662, 3.325, 10.778], [4.31, 9.528, 11.697], [3.163, 0.108, 11.175], [10.168, 0.505, 12.218], [8.778, 4.847, 6.033], [5.864, 7.202, 12.255], [7.301, 9.563, 6.572], [8.658, 9.953, 5.793], [1.612, 3.247, 12.076], [3.323, 7.216, 12.451], [10.303, 7.266, 6.958], [7.027, 1.862, 11.23], [10.142, 0.188, 7.888], [4.367, 7.405, 7.263], [7.14, 2.197, 9.62], [7.586, 9.566, 8.175], [0.325, 8.695, 6.304], [10.347, 1.604, 8.656], [0.586, 2.57, 6.029], [9.691, 3.677, 11.377], [6.732, 8.081, 6.169], [9.687, 9.547, 10.078], [4.38, 7.749, 9.998], [8.738, 9.489, 20.965], [5.239, 6.766, 21.164], [1.74, 8.24, 22.55], [3.052, 3.907, 14.329], [3.481, 1.844, 22.974], [10.486, 0.404, 21.444], [5.232, 4.237, 20.968], [10.486, 5.653, 21.451], [8.96, 2.846, 17.176], [5.241, 8.239, 22.555], [3.421, 5.312, 19.158], [4.922, 7.877, 17.552], [6.987, 0.402, 21.451], [6.809, 2.994, 15.854], [6.985, 1.842, 22.979], [3.253, 2.681, 19.109], [10.489, 9.535, 22.917], [1.737, 6.766, 21.162], [10.492, 5.322, 19.25], [8.698, 4.107, 18.913], [1.735, 1.516, 21.158], [7.059, 8.315, 19.155], [8.733, 2.989, 22.555], [1.394, 9.175, 18.911], [10.262, 8.109, 18.922], [1.505, 2.637, 17.296], [7.052, 1.5, 17.512], [6.161, 10.217, 16.783], [1.733, 2.988, 22.552], [6.992, 9.536, 22.928], [0.078, 0.252, 19.349], [4.981, 2.116, 17.354], [3.488, 7.096, 22.974], [5.01, 5.693, 14.273], [3.531, 10.37, 18.968], [4.927, 3.759, 18.798], [10.373, 1.287, 17.7], [3.634, 6.511, 17.385], [10.485, 1.841, 22.975], [3.487, 5.653, 21.449], [8.738, 6.766, 21.163], [3.074, 1.311, 17.499], [1.477, 3.885, 18.986], [8.736, 1.519, 21.162], [8.413, 4.19, 15.77], [8.639, 7.986, 16.711], [3.491, 9.538, 22.926], [10.49, 7.093, 22.978], [8.624, 5.429, 17.248], [8.528, 7.24, 18.606], [5.244, 9.486, 20.969], [5.237, 1.515, 21.165], [7.334, 5.623, 19.384], [8.74, 8.24, 22.552], [6.986, 5.651, 21.453], [10.352, 2.771, 19.238], [2.559, 6.583, 15.611], [3.486, 0.402, 21.448], [6.976, 4.284, 22.929], [1.743, 9.487, 20.965], [2.159, 7.577, 18.057], [5.233, 2.99, 22.554], [6.738, 0.51, 19.239], [8.694, 0.374, 16.962], [5.538, 9.409, 18.732], [8.727, 4.238, 20.971], [6.99, 7.092, 22.98], [1.733, 4.237, 20.968], [9.486, 4.907, 12.868], [10.478, 4.284, 22.925], [3.482, 4.287, 22.926], [4.626, 4.638, 16.957], [4.86, 3.206, 15.309], [2.084, 2.209, 13.753], [1.465, 10.48, 17.235], [7.307, 6.088, 10.795], [7.72, 9.326, 15.69], [6.89, 3.118, 18.822], [7.628, 9.032, 12.278], [9.077, 10.036, 14.376], [4.563, 10.327, 14.039], [3.003, 0.929, 12.563], [7.596, 5.443, 13.694], [8.403, 2.081, 13.523], [0.333, 1.576, 14.493], [5.698, 2.664, 13.51], [0.42, 7.319, 16.46], [2.899, 5.868, 13.871], [3.461, 1.588, 15.379], [10.023, 4.402, 14.696]]}, "structure_after_r2SCAN": {"cell_angstrom": [10.5, 10.5, 28.0], "elements": "O Si O O Si O O O Si O O O Si Si O O Si O O Si Si Si O O O O O O O Si Si O O Si O Si Si O Si O O O O O O O Si O O Si O Si O Si O Si O O O Si O O O Si O O Si Si O O O O O O Hf O O Hf O Hf O Hf O O Hf O O O O O O Hf O O Hf Hf O O Hf O Hf O O O O O O Hf Hf Hf O Hf O Hf Hf O Hf O O O O Hf O O O Hf Hf O O Hf O O O Hf O O Hf O O O Hf O O O Zr Zr O Na Zr O Na O Na O O O O O Na Zr O O", "tags": "111010011110011110000000011011011100110100001000111110100110100100001011222122221211212122112121111122112111112221121122112212211222121112221221111111111111111111", "positions_angstrom": [[0.967, 6.055, 12.716], [0.217, 9.892, 11.251], [5.974, 6.142, 8.949], [5.727, 4.44, 7.108], [4.482, 8.079, 11.467], [9.86, 3.636, 5.708], [4.069, 10.345, 7.447], [7.567, 8.071, 10.26], [9.535, 0.955, 13.615], [6.844, 3.795, 9.45], [9.425, 6.521, 11.504], [3.89, 1.062, 5.104], [5.192, 7.603, 5.892], [6.799, 1.666, 12.792], [1.085, 4.488, 9.646], [3.219, 5.774, 8.932], [1.596, 5.906, 9.041], [2.062, 2.992, 5.457], [9.553, 6.292, 5.866], [6.739, 4.906, 8.266], [4.602, 10.347, 5.902], [10.162, 10.208, 6.334], [0.714, 2.523, 7.645], [4.682, 3.587, 5.02], [3.867, 2.398, 7.363], [6.582, 7.944, 14.474], [1.716, 10.02, 10.656], [0.279, 1.008, 5.537], [8.674, 1.938, 8.945], [8.514, 8.692, 9.207], [3.622, 2.554, 5.743], [0.353, 8.579, 12.204], [6.583, 0.202, 13.44], [6.251, 6.657, 13.59], [6.201, 0.14, 6.069], [4.479, 6.776, 8.736], [0.419, 7.103, 11.573], [0.566, 1.941, 10.049], [4.22, 1.172, 8.389], [3.476, 1.1, 9.798], [7.399, 4.626, 5.132], [4.439, 8.884, 5.194], [8.222, 4.952, 7.579], [5.248, 6.187, 5.098], [5.843, 1.461, 8.785], [1.017, 6.368, 7.574], [5.783, 4.693, 5.516], [9.318, 7.638, 8.202], [1.202, 7.033, 10.157], [0.391, 3.425, 10.664], [4.268, 9.705, 11.62], [3.084, 0.241, 11.116], [10.321, 0.648, 12.2], [8.778, 4.847, 6.033], [5.82, 7.347, 12.116], [7.301, 9.563, 6.572], [8.658, 9.953, 5.793], [0.968, 3.465, 12.176], [3.273, 7.391, 12.256], [10.303, 7.266, 6.958], [7.0, 1.715, 11.142], [10.142, 0.188, 7.888], [4.367, 7.405, 7.263], [7.13, 2.157, 9.566], [7.586, 9.566, 8.175], [0.325, 8.695, 6.304], [10.347, 1.604, 8.656], [0.586, 2.57, 6.029], [9.36, 3.86, 10.965], [6.732, 8.081, 6.169], [9.615, 9.617, 10.113], [4.393, 7.891, 9.875], [8.569, 9.944, 20.578], [5.069, 7.222, 20.777], [1.57, 8.696, 22.163], [2.865, 4.062, 14.021], [3.311, 2.3, 22.587], [10.316, 0.859, 21.057], [5.062, 4.692, 20.58], [10.316, 6.108, 21.064], [8.749, 3.214, 16.862], [5.071, 8.695, 22.167], [3.292, 5.778, 18.819], [4.801, 8.291, 17.186], [6.817, 0.858, 21.064], [6.668, 3.429, 15.521], [6.815, 2.297, 22.592], [3.079, 3.132, 18.76], [10.319, 9.991, 22.53], [1.567, 7.221, 20.775], [10.306, 5.763, 18.878], [8.511, 4.507, 18.552], [1.566, 1.972, 20.771], [6.923, 8.73, 18.795], [8.563, 3.444, 22.168], [1.223, 9.61, 18.555], [10.125, 8.53, 18.615], [1.365, 3.051, 16.905], [6.891, 1.902, 17.151], [5.95, 10.631, 16.439], [1.564, 3.444, 22.164], [6.822, 9.991, 22.54], [-0.093, 0.708, 18.926], [4.82, 2.535, 16.996], [3.319, 7.552, 22.587], [4.989, 5.68, 13.987], [3.378, 10.799, 18.659], [4.762, 4.188, 18.45], [10.22, 1.699, 17.242], [3.492, 6.946, 17.076], [10.316, 2.297, 22.588], [3.317, 6.108, 21.062], [8.568, 7.222, 20.776], [2.915, 1.71, 17.221], [1.283, 4.323, 18.602], [8.566, 1.975, 20.775], [8.268, 4.608, 15.438], [8.532, 8.391, 16.402], [3.321, 9.994, 22.538], [10.32, 7.549, 22.591], [8.48, 5.83, 16.902], [8.407, 7.641, 18.271], [5.074, 9.942, 20.582], [5.067, 1.971, 20.778], [7.149, 6.039, 19.001], [8.57, 8.695, 22.165], [6.816, 6.107, 21.065], [10.204, 3.204, 18.831], [2.502, 6.95, 15.277], [3.316, 0.858, 21.061], [6.807, 4.74, 22.541], [1.573, 9.943, 20.577], [2.023, 8.061, 17.64], [5.063, 3.446, 22.166], [6.588, 0.926, 18.867], [8.507, 0.768, 16.495], [5.401, 9.81, 18.392], [8.558, 4.694, 20.583], [6.821, 7.548, 22.592], [1.564, 4.693, 20.581], [9.629, 4.891, 12.633], [10.309, 4.74, 22.538], [3.312, 4.743, 22.538], [4.442, 5.034, 16.608], [4.74, 3.526, 14.997], [1.87, 2.328, 13.711], [1.331, 10.868, 16.867], [7.337, 6.027, 10.81], [7.49, 9.642, 15.388], [6.708, 3.525, 18.465], [7.637, 9.088, 12.18], [9.052, 10.004, 14.106], [4.454, 10.581, 14.035], [2.81, 1.147, 12.421], [7.589, 5.625, 13.493], [8.355, 2.095, 13.347], [0.167, 1.638, 14.585], [5.596, 2.651, 13.292], [0.31, 8.06, 15.971], [2.875, 6.042, 13.656], [3.309, 1.824, 15.123], [9.954, 4.459, 14.5]]}, "run_times": ["melt and quench of 2 cells with the learned potential PET-MAD, 64 runs (162 atoms): 2,088 to 6,656 s each on 4 vCPUs (AMD EPYC, Intel Xeon).", "r²SCAN relaxation, 127 runs (162 atoms): 109 to 982 s each on 16 vCPUs (AMD EPYC, Intel Xeon).", "HSE06 single point, 4 runs (162 atoms): 477 to 1,001 s each on 16 vCPUs (AMD EPYC, Intel Xeon)."]}